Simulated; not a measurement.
{"series": "Permittivity and gap: Ruddlesden–Popper Sr₂TiO₄, as a (001) film under biaxial strain", "what_changes": "the strain", "about": "These values are gathered from the members' own records, and the series may have further members that aren't given here. A pair of members is compared in the methods that have both. The methods disagree on it if two put it in opposite orders, each by more than any stated margin, and it's otherwise too close to tell if one is within that margin. Signs are counted likewise. A percentage is null where the mean size is within the margin. Agreement between methods doesn't show that they're right.", "quantities": [{"quantity": "1000 over the static permittivity normal to the film", "methods_and_checks": ["DFT in VASP at 0 K, in small ordered cells, from structures that the learned potential PET-MAD proposed. Each functional has its own relaxations. A ferroelectric cell's permittivity is that of one frozen domain. So a dopant or strain that makes it more polar can lower it here, and yet raise it at room temperature, by bringing the Curie point nearer. No such permittivity has a check against measurements. Of the checks against measurements that bear on such cells, r²SCAN+rVV10 passed 2 and missed 3, as the members' records say."], "agreement": {"margin": 0.6, "all methods": {"on_each_pair's_order": {"agree": 36, "disagree": 0}}}}, {"quantity": "1000 over the mean static permittivity"}, {"quantity": "the permittivity between fields of ±1 MV/cm normal to the film", "methods_and_checks": ["DFT in VASP at 0 K, in small ordered cells, from structures that the learned potential PET-MAD proposed. Each functional has its own relaxations. Of the checks against measurements that bear on such cells, r²SCAN+rVV10 passed none and missed 1, as the members' records say."], "agreement": {"margin": 0.7, "all methods": {"on_each_pair's_order": {"agree": 31, "disagree": 0, "too_close_to_tell": 5}}}}, {"quantity": "the gap, in eV", "methods_and_checks": ["DFT in VASP at 0 K, in small ordered cells, from structures that the learned potential PET-MAD proposed. Each functional has its own relaxations, but for the hybrids and any G₀W₀, which are on the r²SCAN+rVV10 structures. Of the checks against measurements that bear on such cells, HSE06 passed 1 and missed none, as the members' records say."], "agreement": {"margin": 0.02, "all methods": {"on_each_pair's_order": {"agree": 32, "disagree": 2, "too_close_to_tell": 2}}}}]}